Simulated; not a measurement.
{"material": "amorphous Ge₄₃Se₄₀Te₁₇", "nominal_atomic_percent": {"Ge": 43.0, "Se": 40.0, "Te": 17.0}, "how_its_cells_were_made": "A learned potential (a NEP) cooled 6 melts of about 100 atoms (starting temperature 1200 K) at 0.7 K/ps, under 0.3 GPa, and another, PET-MAD, annealed them. VASP, in r²SCAN+rVV10 without spin, then relaxed each glass's atoms and volume at 0 K. The melts were cooled under a load, which was chosen to bring six trial glasses near their measured densities. So fast a quench leaves more disorder than a real glass has, and the composition may really crystallise or unmix.", "cells": 6, "density": {"method": "The volume that VASP's r²SCAN+rVV10 gave after the learned potential's quench.", "known_error": "It was about 4% under the measured density in 32 chalcogenide glasses and films.", "g_per_cm3": 4.82}, "thermal_conductivity": {"method": "Calculated by the harmonic theory of Allen and Feldman, in r²SCAN+rVV10 without spin, by our plane-wave PAW DFT code. That relaxed each cell's atoms again at its volume, to 0.003 eV/Å, and found its force constants by perturbation theory, at 300 eV and Γ. They were interpolated to 4×4×4 wavevectors, with the long-ranged forces of the Born charges. A mode's diffusivity sums its couplings to the others by the heat flux, and we gave that sum's delta function a Gaussian's standard deviation of 0.38 to 0.39 meV, which is four spacings of the lower half of the modes. The modes have Bose–Einstein statistics, and the structure is frozen at every temperature. Anharmonicity, the long free paths of sound waves, any electrons' heat and a film's interfaces are left out.", "known_error": "It usually reads low, and it failed its check on changes. For about 35 chalcogenide glasses and films at room temperature, it gave a median of about 0.75 of the measured value, and 0.6 to 1.15 for eight in ten. Most bulk selenides read about 0.7, as did Ge₂Sb₂Te₅, the best-measured film, while one laboratory's films and two Te-rich glasses mostly read high. It followed the changes among bulk Ge–Ga–Se glasses, but among like tellurides it did worse than assuming none. Other temperatures are unchecked, and many such glasses soften or crystallise below 600 K.", "numerical_tests": "In tests on about ten chalcogenide cells, another k-point moved the value at 300 K by up to 4%, and the recommended 500 eV by about 1% at most. Leaving out the Born charges' forces lowered it by 2 to 6%. VASP's force constants, with our own sum, gave 7% more in one cell. Twice the atoms moved GeSe₂'s by −1 ± 3%.", "at_300_k_w_per_m_k": 0.162, "its_standard_error_over_the_cells": 0.004, "by_cell_at_300_k_w_per_m_k": {"1": 0.176, "2": 0.148, "3": 0.162, "4": 0.163, "5": 0.153, "6": 0.169}, "thermal_diffusivity_at_300_k_mm2_per_s": 0.119, "by_temperature_w_per_m_k": {"100 K": 0.146, "150 K": 0.155, "200 K": 0.159, "250 K": 0.161, "300 K": 0.162, "400 K": 0.163, "500 K": 0.163, "600 K": 0.164}}, "minimum_thermal_conductivity": {"method": "Cahill and Pohl's formula, for comparison, with the speeds of sound from Voigt's averages of VASP's r²SCAN+rVV10 elastic constants. For those a learned potential proposed how the ions follow a strain.", "known_error": "It reads high. For about 35 chalcogenides, the value at 300 K was a median 1.3 times the measured one, and 1.1 to 2.1 for eight in ten. Such cells' Young's moduli average about 14% under the measured ones, so the speeds are probably a little low.", "longitudinal_and_transverse_speeds_km_per_s": [2.5, 1.38], "at_300_k_w_per_m_k": 0.3, "at_high_temperature_w_per_m_k": 0.31}, "thermodynamics": {"method": "Our harmonic sums over the same r²SCAN+rVV10 modes of our DFT code, at constant volume.", "known_error": "They weren't checked against measurements. They leave out anharmonicity, expansion, the glass transition and the configurational entropy.", "heat_capacity_j_per_g_k": {"100 K": 0.212, "150 K": 0.249, "200 K": 0.267, "250 K": 0.276, "300 K": 0.282, "400 K": 0.287, "500 K": 0.29, "600 K": 0.292}, "vibrational_entropy_at_300_k_j_per_k_and_mole_of_atoms": 41.6, "zero_point_energy_mev_per_atom": 25.3}, "vibrations": {"method": "Our sums over the same harmonic r²SCAN+rVV10 modes and Allen–Feldman diffusivities of our DFT code, with the cells pooled. A participation ratio is 1 where all atoms share a mode's energy equally.", "known_error": "They weren't checked against measurements. In four cells of various glasses, VASP's wavenumbers agreed within about 5 cm⁻¹ (root mean square). So small a cell describes the lowest band poorly, and overstates a localised mode's participation ratio.", "columns": ["per cent of the modes", "their mean diffusivity in mm²/s", "per cent of the conductivity at 300 K", "their mean participation ratio at Γ", "per cent of the infrared intensity at Γ, by the Born charges of every cell"], "by_wavenumber_per_cm": {"0 to 20": [1.8, 0.554, 8.8, 0.35, 0.1], "20 to 40": [7.6, 0.318, 21.2, 0.44, 1.3], "40 to 60": [11.0, 0.228, 22.1, 0.46, 2.8], "60 to 80": [12.1, 0.171, 17.9, 0.46, 4.3], "80 to 100": [11.1, 0.125, 12.0, 0.45, 5.0], "100 to 120": [7.7, 0.082, 5.4, 0.35, 5.8], "120 to 140": [5.2, 0.049, 2.2, 0.24, 6.0], "140 to 160": [5.7, 0.04, 1.9, 0.18, 10.0], "160 to 180": [6.4, 0.042, 2.2, 0.19, 10.2], "180 to 200": [6.1, 0.032, 1.6, 0.15, 9.2], "200 to 220": [5.4, 0.029, 1.3, 0.14, 9.6], "220 to 240": [4.8, 0.028, 1.1, 0.13, 10.6], "240 to 260": [5.6, 0.027, 1.2, 0.13, 10.2], "260 to 280": [4.6, 0.019, 0.7, 0.11, 7.0], "280 to 300": [4.0, 0.012, 0.4, 0.07, 6.0], "300 to 320": [1.1, 0.006, 0.0, 0.04, 2.1]}}, "dielectric_response": {"method": "Perturbation theory in r²SCAN+rVV10 by our DFT code, on one shifted k-point, with the ions' part from the harmonic modes at Γ. One soft mode can dominate that part in a cell, so these are medians over every cell.", "known_error": "These weren't checked against measurements, and defect levels in a quenched cell's gap can inflate them. In 99 chalcogenide cells the electronic constant was a median 6% above that of a method in VASP, and the static one 9%. In cells 1, 3, 4, 5 and 6, the program warned that the k-points may be too few for this response.", "electronic_dielectric_constant": 10.7, "static_dielectric_constant": 18.7, "mean_born_charges_e": {"Ge": 2.2, "Se": -1.81, "Te": -1.34}}, "run_times": ["r²SCAN+rVV10 relaxation, perturbation theory with a field and Allen–Feldman sums in our DFT code, 6 runs (100 atoms): 967 to 1,151 s each on 16 vCPUs (AMD EPYC)."]}